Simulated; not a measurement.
{"formula": "Ba2PdZn4Ge3", "space_group": "P-4m2", "property": "orbital make-up of the electronic states", "method": {"name": "r²SCAN, with Löwdin's projections of the states", "program": "our DFT code", "known_error": "In our tests on 61 crystals, our DFT code and VASP agreed within 0.05 eV on a centre and 1 point on a share nine times in ten, but another choice of orbitals often changes a share by 10 to 60% of itself, and typically moves a centre by 0.1 eV, or by 0.3 for an early metal's d and 0.7 for a metal's p."}, "notes": ["Our DFT code projects the states on free atoms' orbitals, made orthogonal by Löwdin's method, and our own script averages over energy, so counts and shares are approximate.", "A shell's centre is the mean energy of the middle 80% of its filled states, over all its element's atoms, and its marks are the means around their 10% and 90% points. Its count includes its share of the bonds, so a formally empty shell has one too.", "In our tests against measurement (in arXiv:1505.05245 and arXiv:2007.11150), r²SCAN put the d states of Zn and Cd 1.6 to 3.2 eV too high.", "Energies are from the Fermi level, and states are counted down to −12 eV, or −17 for Ba 5p, Zn 3d, Ge 4s and Ge 4p. A shell may have gaps between its marks, so its centre is a mean and needn't be a level. Weight in a distant band can pull a mark far out, and the centre too.", "Densities of states are of both spins, and are converged to about 5%, except beside narrow peaks and in dips. Those at the Fermi level are averaged over about 0.1 eV, so beside a steep edge they take in its tail.", "The rest of the states lies in shells that aren't named, such as most elements' outer s, or in no orbital, as between the atoms. Most metals' empty p shells aren't projected on, so their neighbours' counts and shares take in part of that weight.", "The empty d shell of Ba is projected on for the shares, and not for the counts.", "The d shell of Ba is wide enough to take in part of the neighbours' states, so its weight at the Fermi level can be too high.", "These states are calculated without spin–orbit coupling, which would split Ba 5p."], "structure": {"cell": {"a": 4.509, "c": 10.466}, "sites": [["Ba", "2g", 0, 0.5, 0.2489], ["Pd", "1a", 0, 0, 0], ["Zn", "1c", 0.5, 0.5, 0.5], ["Zn", "1d", 0, 0, 0.5], ["Zn", "2g", 0, 0.5, 0.8804], ["Ge", "1b", 0.5, 0.5, 0], ["Ge", "2g", 0, 0.5, 0.6312]], "relaxed_in": "r²SCAN", "starting_structure": "a calculated one from the Alexandria database"}, "values": {"filled_shells": {"Ba 5p": {"electrons_per_atom": 6.0, "centre_eV": -13.49, "lower_mark_eV": -13.7, "upper_mark_eV": -12.4}, "Pd 4d": {"electrons_per_atom": 9.6, "centre_eV": -2.8, "lower_mark_eV": -4.1, "upper_mark_eV": -1.7}, "Zn 3d": {"electrons_per_atom": 10.0, "centre_eV": -7.45, "lower_mark_eV": -7.6, "upper_mark_eV": -7.2}, "Ge 4s": {"electrons_per_atom": 1.7, "centre_eV": -8.37, "lower_mark_eV": -9.9, "upper_mark_eV": -3.5}, "Ge 4p": {"electrons_per_atom": 4.0, "centre_eV": -2.45, "lower_mark_eV": -5.9, "upper_mark_eV": -0.6}}, "states_at_the_fermi_level_per_eV_per_atom": 0.26, "mean_states_per_eV_per_atom_in_ranges_from_the_fermi_level": {"−1.5 to 0 eV": 0.42, "−0.3 to 0 eV": 0.27, "0 to 0.3 eV": 0.21, "0 to 1.5 eV": 0.29}, "shares_at_the_fermi_level_percent": {"Ge 4p": 48, "Ba 5d": 22, "Pd 4d": 7, "Ge 4s": 2, "Zn 3d": 2, "the rest": 19}, "states_at_the_fermi_level_per_eV_per_atom_of_its_element": {"Ba 5d": 0.29, "Pd 4d": 0.17, "Zn 3d": 0.012, "Ge 4s": 0.017, "Ge 4p": 0.41}}, "ground_state": {"method": "r²SCAN", "program": "our DFT code", "energy_above_hull_meV_per_atom": 48, "magnetic_order": "none"}, "notes_on_the_results": {"notes": ["Within 1.5 eV of the Fermi level the density of states, per eV and atom and averaged over about 0.1 eV, is highest (0.71) at the lower end of that range. Within 1.5 eV of the Fermi level it is lowest (0.16) at +0.25 eV."]}, "run_times": {"this_property": ["Our DFT code, r²SCAN single point with density of states, 2 runs (10 atoms, 256 k-points, 1,575-point k-mesh for the density of states): 31 to 37 s each on 16 vCPUs (AMD EPYC).", "Of these, the runs added for the analysis of the shells (methods run: r²SCAN) used 9.9 vCPU-minutes.", "Of these, the runs added for the analysis of the Fermi level (methods run: r²SCAN) used 8.3 vCPU-minutes.", "A calculation may also rest on runs that weren't added for it."]}}